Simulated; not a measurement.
{"formula": "SrRh4P2", "space_group": "P4_2/mnm", "property": "electric field gradients and quadrupole couplings", "method": {"name": "r²SCAN", "program": "dft", "known_error": "In our tests on 74 crystals, 83 quadrupole couplings of various elements lay typically 10% from the measured ones, and within 25% four times in five, though small ones can be far off."}, "notes": ["The gradients are for atoms at rest. Vzz is the tensor's principal value of largest size. A coupling is the size of eQVzz/h, for the isotope's tabulated quadrupole moment Q (Stone, IAEA, INDC(NDS)-0833, 2021)."], "caution": "Some of these results are doubtful; see the notes after them.", "structure": {"cell": {"a": 7.707, "c": 3.667}, "sites": [["Sr", "2a", 0, 0, 0], ["Rh", "8i", 0.1688, 0.5766, 0], ["P", "4f", 0.2687, 0.2687, 0]], "relaxed_in": "r²SCAN", "starting_structure": "a calculated one from the Alexandria database"}, "values": {"sites": {"Sr": {"Vzz_1e21_V_per_m2": -5.92, "asymmetry": 0.35, "Vzz_axis": "at right angles to c (towards a neighbouring P)", "isotope": "87Sr", "quadrupole_coupling_size_MHz": 43.7, "highest_NQR_line_MHz": 7.2}, "Rh": {"Vzz_1e21_V_per_m2": -6.18, "asymmetry": 0.63}, "P": {"Vzz_1e21_V_per_m2": -1.34, "asymmetry": 0.17}}}, "ground_state": {"method": "r²SCAN", "program": "dft", "energy_above_hull_meV_per_atom": 70, "magnetic_order": "none"}, "notes_on_the_results": {"notes": ["At Rh and P, a coarser mesh of k-points may change the gradient by up to a quarter, or by 0.04 × 10²¹ V/m² where it is small."]}, "run_times": {"this_property": ["r²SCAN single point with electric field gradients (14 atoms, 882 k-points): 14 s on 16 vCPUs (Intel Xeon).", "r²SCAN single point with electric field gradients (14 atoms, 400 k-points): 33 s on 4 vCPUs (Intel Xeon).", "Together these used 5.9 vCPU-minutes."]}}